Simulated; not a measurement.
{"formula": "Tl2GeSe3", "space_group": "P-1", "property": "point defect", "of": {"defect": "Al on Ge's site"}, "method": {"name": "r²SCAN+rVV10 supercell at one k-point, searched from several starting structures in PBEsol, corrected for its size, and set against HSE06's band edges", "program": "VASP 6.6.1, with our DFT code for the band edges and the permittivity, and pydefect 0.10.1 for the correction", "known_error": "Twenty-four acceptors' levels were 0.26 eV from measured ones on average, and mostly too deep; formation energies were 0.5 eV off for Schottky and Frenkel pairs, nearly all in halides, and a like calculation of neutral oxygen vacancies was 0.8 eV off."}, "notes": ["Charges from +1 to −1 were calculated, in a supercell of 48 atoms whose images lie 11.2 Å apart. There, at one mean-value k-point, away from Γ, VASP relaxed nine defect structures with PBEsol, and then, with r²SCAN+rVV10, the best at each charge that the defect held. A relaxation stops, often at its first step in the second functional, once it is predicted to gain under 4 meV more in the first or 8 meV in the second, and that gain is counted. One that runs out of steps may have up to 50 meV left. The size correction (after Kumagai and Oba) uses a static permittivity of 15 to 28 by axis.", "This Al has no valence electron left to give once the defect's charge is −1, so at +1 the further holes are on the host's atoms. Only the nearest neighbours are listed, so longer bonds may be left out.", "The remaining notes are on the crystal's structure and ground state.", "The gap in r²SCAN+rVV10 is typically 20 to 30% too narrow, by our tests."], "caution": "Some of these results are doubtful; see the notes after them.", "structure": {"cell": {"a": 6.893, "b": 6.885, "c": 8.728, "alpha": 91.09, "beta": 110.97, "gamma": 113.61}, "sites": [["Tl", "2i", 0.1126, 0.4422, 0.3322], ["Tl", "2i", 0.2503, 0.1778, 0.8938], ["Ge", "2i", 0.4318, 0.0483, 0.3126], ["Se", "2i", 0.2245, 0.9656, 0.4932], ["Se", "2i", 0.2357, 0.7755, 0.0794], ["Se", "2i", 0.4842, 0.6025, 0.7353]], "relaxed_in": "r²SCAN+rVV10", "starting_structure": "a calculated one from the Materials Project"}, "values": {"host_band_gap_eV": 1.6, "stable_charges": [-1], "further_charges_may_be_stable": true, "transition_levels": [], "formation_energy_with_fermi_level_at_valence_band_top_eV": {"-1": 0.88}, "formation_energy_with_fermi_level_in_mid_gap_eV": 0.08, "growth_for_these_energies": {"favours_the_defect": "most", "chemical_potentials_from_elements_at_0_K_eV": {"Al": -2.67, "Ge": -0.96}, "in_equilibrium_with": ["solid Tl₄GeSe₄ from the Materials Project", "solid TlAlSe₂ from the Materials Project", "solid Tl₂GeSe₄ (structure by analogy)"]}}, "ground_state": {"method": "r²SCAN+rVV10", "program": "our DFT code", "energy_above_hull_meV_per_atom": 0, "magnetic_order": "none"}, "notes_on_the_results": {"notes": ["Aligned by the mean electrostatic potential, HSE06's valence-band top lies 0.14 eV below r²SCAN+rVV10's, and its conduction-band bottom 0.21 eV above r²SCAN+rVV10's, whose gap is 1.25 eV with the supercell's settings. These values leave out spin–orbit coupling, which narrows the ground state's gap by 0.04 eV. Unless it is said below, a deep level stays put while those edges move, so its depth changes by that edge's shift.", "At a charge of −1, it has 4 Se at 2.33 to 2.44 Å, where Ge had 4 Se at 2.31 to 2.42 Å. At a charge of +1, it has 4 Se at 2.38 to 2.42 Å, where Ge had 4 Se at 2.31 to 2.42 Å, and one Se atom has moved 0.8 Å towards the defect's site.", "At a charge of +1, but for the move of the valence-band top to HSE06's, holes are bound hardly more deeply than in the perfect crystal, if at all, and may lie on the host. So that charge isn't counted. Whether a charge more positive than −1 is stable isn't known, since that turns on an energy that this method can't give.", "These numbers aren't settled, and are only for information. With the Fermi level at the valence-band top, the formation energy came out at 0.79 eV at a charge of +1. Counted from the valence-band top, the runs put the level (+1/−1) at 0.04 eV.", "With the Fermi level less than 0.72 eV below the conduction-band bottom its energy is below zero, so it would form until it had pushed the Fermi level back."]}, "run_times": {"this_property": ["Our DFT code, r²SCAN single point (12 atoms, 36 k-points): 15 s on 4 vCPUs (AMD EPYC).", "Our DFT code, r²SCAN single point (12 atoms, 120 k-points): 12 s on 16 vCPUs (AMD EPYC).", "Our DFT code, r²SCAN single point with band energies, 3 runs (12 atoms, 36 k-points): from 11 s (bands at 75 k-points) to 15 s (bands at 106 k-points) on 16 vCPUs (AMD EPYC), summing to 39 s.", "Our DFT code, HSE06 single point with band energies (12 atoms, 48 k-points, bands at 5 k-points): 2.6 min on 32 vCPUs (Intel Xeon).", "Our DFT code, r²SCAN single point with band energies (12 atoms, 60 k-points, bands at 4 k-points): 34 s on 4 vCPUs (Intel Xeon).", "Our DFT code, r²SCAN DFPT Γ-point phonons, permittivity and Born charges with their ground state (12 atoms, 80 k-points, 180-point k-mesh for the density and further k-points of its own for the field's response): 2.4 min on 16 vCPUs (AMD EPYC).", "Our DFT code, r²SCAN DFPT Γ-point phonons with their ground state (12 atoms, 280 k-points): 3.2 min on 16 vCPUs (AMD EPYC).", "pydefect, finite-size charge corrections, 9 runs: 2 s each on 4 vCPUs (Intel Xeon), summing to 18 s.", "Its runs, timed or not, include those on the perfect crystal, and any on an element, but not those behind its hull of competing phases."]}}